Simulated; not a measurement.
{"formula": "RbKSb2O4", "space_group": "C2", "property": "relaxed structure and formation energy", "method": {"name": "r²SCAN", "program": "dft", "known_error": "On oxides and halides in our tests, it missed measured formation enthalpies by 0.07 eV per atom and volumes by 1% on average. Its competing phases and elements may have used any of our builds. Put on one zero, their energies agreed within 0.13 meV per atom in nine of ten, but about one magnetic run in fifty ended in another state."}, "notes": ["A learned potential took the relaxation's first steps, and DFT finished it. No distortion of lower symmetry was looked for, except any that an order of spins or orbitals brings, so the crystal may be unstable against one.", "The values with spin–orbit coupling rest on a further run, with no atom moved. All the others leave it out.", "The hull is built from a list of measured and predicted phases of these elements, in the same method. Most of those were relaxed by a learned potential and then loosely by DFT, which in a few left the potential's cell as it was.", "A label such as Sb1 counts that element's sites, in the structure's order.", "The formation energy is relative to bcc Rb, bcc K, rhombohedral Sb and O₂ molecules.", "Our list of phases has no other structure of this formula, so none was compared.", "The gap in r²SCAN is typically 20 to 30% too narrow, by our tests."], "structure": {"cell": {"a": 7.936, "b": 8.74, "c": 5.594, "beta": 124.07}, "sites": [["Rb", "2a", 0, 0, 0], ["K", "2b", 0, 0.2755, 0.5], ["Sb", "2a", 0, 0.55, 0], ["Sb", "2b", 0, 0.7354, 0.5], ["O", "4c", 0.1778, 0.5949, 0.4621], ["O", "4c", 0.1795, 0.6915, 0.9664]], "relaxed_in": "r²SCAN", "before_relaxation": {"source": "a calculated one from the Open Quantum Materials Database", "space_group": "C2", "cell": {"a": 7.9, "b": 8.573, "c": 5.638, "beta": 124.03}, "sites": [["Rb", "2a", 0, 0, 0], ["K", "2b", 0, 0.2791, 0.5], ["Sb", "2a", 0, 0.5462, 0], ["Sb", "2b", 0, 0.7364, 0.5], ["O", "4c", 0.1809, 0.5905, 0.4624], ["O", "4c", 0.1831, 0.6922, 0.9673]]}}, "values": {"formation_energy_eV_per_atom": -1.638, "energy_above_hull_meV_per_atom": 5, "cohesive_energy_eV_per_atom": 3.89, "band_gap_eV": 2.45, "gap_is_direct": true, "least_direct_gap_eV": 2.45, "density_g_per_cm3": 4.46, "volume_Å3_per_atom": 20.09, "magnetic_order": "none", "formation_energy_with_spin_orbit_eV_per_atom": -1.631, "band_gap_with_spin_orbit_eV": 2.45, "least_direct_gap_with_spin_orbit_eV": 2.45, "dimensions_of_bonding": 3, "is_polar": true, "nearest_neighbours_Å": {"Sb–O": 1.97, "K–O": 2.72, "Rb–O": 2.77}, "neighbours": {"Rb": "6 O (2 at 2.77, 2 at 2.96 and 2 at 3.10 Å)", "K": "6 O (2 at 2.72, 2 at 2.91 and 2 at 3.19 Å)", "Sb1": "4 O (2 at 1.97 and 2 at 2.18 Å) [SbO₄, all to one side, with angles of 78, 89, 102 and 159°]", "Sb2": "4 O (2 at 1.97 and 2 at 2.20 Å) [SbO₄, all to one side, with angles of 78, 90, 103 and 160°]", "O1": "2 Sb at 1.97 and 2.18 Å (102° apart), 1 Rb at 2.77 Å and 2 K at 2.91 and 3.19 Å", "O2": "2 Sb at 1.97 and 2.20 Å (102° apart), 1 K at 2.72 Å and 2 Rb at 2.96 and 3.10 Å"}, "shortest_distances_of_other_pairs_Å": {"Sb–Sb": 3.23, "Rb–Sb": 3.63, "K–Sb": 3.69, "Rb–K": 3.69}, "lowest_mixture_of_other_formulas": [{"formula": "KSbO2", "space_group": "C2/c", "share_of_atoms": 0.5, "formation_energy_eV_per_atom": -1.654, "structure_is_from": "the Materials Project"}, {"formula": "RbSbO2", "space_group": "C2/c", "share_of_atoms": 0.5, "formation_energy_eV_per_atom": -1.634, "structure_is_from": "the Materials Project"}], "energy_above_that_mixture_meV_per_atom": 5}, "notes_on_the_results": {"notes": ["Through its 4 O, each Sb shares edges with 2 Sb. That count leaves out Rb and K.", "No moments survive from a start with parallel spins.", "The band gap is direct, at the zone-boundary point k = (0, 1, 0). The valence bands are as high at a point near k = (0, 0.78, 0), to within 0.01 eV. Here k is in the reciprocal axes of the conventional cell."]}, "run_times": {"relaxation_and_ground_state": ["The learned potential PET-MAD, first guess at the structure, which DFT may not use (8 atoms): 9 s on 4 vCPUs (Intel Xeon).", "r²SCAN single point, 3 runs (8 atoms): from 9 s (36 k-points) to 25 s (60 k-points, spin-polarised) on 4 vCPUs (Intel Xeon), summing to 50 s.", "r²SCAN relaxation (8 atoms, 60 k-points, 7 steps): 34 s on 4 vCPUs (Intel Xeon).", "r²SCAN single point with band energies, 2 runs (8 atoms, 60 k-points): 20 s (bands at 14 k-points) and 31 s (bands at 130 k-points) on 4 vCPUs (Intel Xeon).", "r²SCAN+SOC single point with band energies (8 atoms, 36 k-points, bands at 13 k-points): 21 s on 4 vCPUs (Intel Xeon).", "Together these used 11 vCPU-minutes."]}}